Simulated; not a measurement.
{"material": "amorphous Zr₀.₆Y₀.₄O₁.₈ on GaN", "family": "amorphous insulators on GaN and silicon carbide", "design": {"channel": "GaN", "host": "Zr", "guest": "Y", "share": 0.4, "nitrogen": 0}, "what": "one periodic stack of amorphous Zr₀.₆Y₀.₄O₁.₈ and GaN(0001), with two interfaces", "formula": "Ga120Y14Zr21H18N120O72", "method": "Quenched from the melt with the learned potential PET-MAD, and partly relaxed in r²SCAN with the channel's inner planes held. The barriers use this stack's line-up, HSE06 edges for the channel, and dielectric-dependent PBE0 edges for the vibrating glass. The channel is two mirrored halves, whose backs are capped with hydrogen and face each other across a gap.", "check_against_measurements": {"summary": "Barriers for holes were compared with 18 photoemission values from three groups, mostly of simple oxides on GaN. A change of insulator within one group's values was 0.63 eV off, against 1.03 eV for predicting no change, but among the metal oxides alone it was hardly better than predicting no change. Barriers for electrons failed the same check (1.6 eV off, no better than no change), and oxynitrides, the interface's own dipole and the other properties are unchecked.", "properties": {"barrier for holes": {"bar": "missed, with an error in a change of 0.63 eV, where 0.5 was allowed and predicting no change gives 1.03", "least_change_taken_as_resolved": "0.65 eV"}}, "failed": {"barrier for electrons": "an error in a change of 1.63 eV, against a bar of 0.50 and 1.60 for predicting no change"}}, "caveats": ["The hybrid's gaps of these glasses can miss those of real films by about 2 eV either way. Silica's is 9.9 eV against a measured 8.9 (Afanas'ev and Stesmans, 2000), and MgO's barriers on GaN are 2.3 eV for holes and 0.1 for electrons, against a measured 1.2 and 2.8 (Supardan and colleagues, 2019)."], "caution": "Some of these results are doubtful; see the notes after them.", "against_photoemission": "This very pair wasn't compared. In the check's ZrO₂ on GaN, the insulator's conduction edge over the channel's valence edge is 0.32 eV below one group's measured value, and the barrier for holes is 0.75 eV above one group's measured value. This design may miss by another amount.", "quench_ps": 13.8, "barriers_ev": {"electrons": 1.64, "holes": 0.894}, "r2scan_gap_at_one_k_point_ev": 2.412, "largest_force_left_ev_angstrom": 0.064, "structure_from_learned_potential": {"lattice_angstrom": [[9.567, 5.524, 0.0], [-9.567, 5.524, 0.0], [0.0, 0.0, 44.645]], "sites_fractional": [["Ga", 0.0001, 0.501, 0.6274], ["Ga", 0.1688, 0.8327, 0.6292], ["Ga", 0.0005, 0.9995, 0.6278], ["Ga", 0.1655, 0.3313, 0.6288], ["Ga", 0.3322, 0.6664, 0.6287], ["Ga", 0.3346, 0.1655, 0.6284], ["Ga", 0.497, 0.4966, 0.6263], ["Ga", 0.6643, 0.8305, 0.6278], ["Ga", 0.5009, 0.9993, 0.629], ["Ga", 0.6666, 0.3334, 0.627], ["Ga", 0.8313, 0.6653, 0.6278], ["Ga", 0.8334, 0.1665, 0.6279], ["N", 0.1668, 0.6674, 0.6139], ["N", 0.3335, 0.9985, 0.6144], ["N", 0.1665, 0.1658, 0.6141], ["N", 0.3304, 0.4983, 0.6142], ["N", 0.4994, 0.8327, 0.614], ["N", 0.4989, 0.3309, 0.6131], ["N", 0.6653, 0.6646, 0.6136], ["N", 0.8336, 0.9995, 0.614], ["N", 0.6671, 0.1662, 0.6142], ["N", 0.833, 0.5007, 0.6135], ["N", 0.0002, 0.8319, 0.615], ["N", 0.0, 0.3321, 0.6138], ["Ga", 0.167, 0.6671, 0.5703], ["Ga", 0.3334, 0.9997, 0.5706], ["Ga", 0.1668, 0.1669, 0.5704], ["Ga", 0.3324, 0.4998, 0.5703], ["Ga", 0.4998, 0.8333, 0.5704], ["Ga", 0.4996, 0.3326, 0.5698], ["Ga", 0.6668, 0.6667, 0.57], ["Ga", 0.8335, 0.0001, 0.5703], ["Ga", 0.6666, 0.1662, 0.5703], ["Ga", 0.8334, 0.5002, 0.57], ["Ga", 0.0005, 0.8332, 0.5706], ["Ga", 0.0003, 0.333, 0.5703], ["N", 0.0, 0.5, 0.5559], ["N", 0.1667, 0.8333, 0.5559], ["N", 0.0, 0.0, 0.5559], ["N", 0.1667, 0.3333, 0.5559], ["N", 0.3333, 0.6667, 0.5559], ["N", 0.3333, 0.1667, 0.5559], ["N", 0.5, 0.5, 0.5559], ["N", 0.6667, 0.8333, 0.5559], ["N", 0.5, 0.0, 0.5559], ["N", 0.6667, 0.3333, 0.5559], ["N", 0.8333, 0.6667, 0.5559], ["N", 0.8333, 0.1667, 0.5559], ["Ga", 0.0, 0.5, 0.5121], ["Ga", 0.1667, 0.8333, 0.5121], ["Ga", 0.0, 0.0, 0.5121], ["Ga", 0.1667, 0.3333, 0.5121], ["Ga", 0.3333, 0.6667, 0.5121], ["Ga", 0.3333, 0.1667, 0.5121], ["Ga", 0.5, 0.5, 0.5121], ["Ga", 0.6667, 0.8333, 0.5121], ["Ga", 0.5, 0.0, 0.5121], ["Ga", 0.6667, 0.3333, 0.5121], ["Ga", 0.8333, 0.6667, 0.5121], ["Ga", 0.8333, 0.1667, 0.5121], ["N", 0.1667, 0.6667, 0.4978], ["N", 0.3333, 1.0, 0.4978], ["N", 0.1667, 0.1667, 0.4978], ["N", 0.3333, 0.5, 0.4978], ["N", 0.5, 0.8333, 0.4978], ["N", 0.5, 0.3333, 0.4978], ["N", 0.6667, 0.6667, 0.4978], ["N", 0.8333, 1.0, 0.4978], ["N", 0.6667, 0.1667, 0.4978], ["N", 0.8333, 0.5, 0.4978], ["N", 0.0, 0.8333, 0.4978], ["N", 1.0, 0.3333, 0.4978], ["Ga", 0.1667, 0.6667, 0.4539], ["Ga", 0.3333, 1.0, 0.4539], ["Ga", 0.1667, 0.1667, 0.4539], ["Ga", 0.3333, 0.5, 0.4539], ["Ga", 0.5, 0.8333, 0.4539], ["Ga", 0.5, 0.3333, 0.4539], ["Ga", 0.6667, 0.6667, 0.4539], ["Ga", 0.8333, 1.0, 0.4539], ["Ga", 0.6667, 0.1667, 0.4539], ["Ga", 0.8333, 0.5, 0.4539], ["Ga", 0.0, 0.8333, 0.4539], ["Ga", 1.0, 0.3333, 0.4539], ["N", 0.0, 0.5, 0.4396], ["N", 0.1667, 0.8333, 0.4396], ["N", 0.0, 0.0, 0.4396], ["N", 0.1667, 0.3333, 0.4396], ["N", 0.3333, 0.6667, 0.4396], ["N", 0.3333, 0.1667, 0.4396], ["N", 0.5, 0.5, 0.4396], ["N", 0.6667, 0.8333, 0.4396], ["N", 0.5, 0.0, 0.4396], ["N", 0.6667, 0.3333, 0.4396], ["N", 0.8333, 0.6667, 0.4396], ["N", 0.8333, 0.1667, 0.4396], ["Ga", 0.0, 0.5, 0.3958], ["Ga", 0.1667, 0.8333, 0.3958], ["Ga", 0.0, 0.0, 0.3958], ["Ga", 0.1667, 0.3333, 0.3958], ["Ga", 0.3333, 0.6667, 0.3958], ["Ga", 0.3333, 0.1667, 0.3958], ["Ga", 0.5, 0.5, 0.3958], ["Ga", 0.6667, 0.8333, 0.3958], ["Ga", 0.5, 0.0, 0.3958], ["Ga", 0.6667, 0.3333, 0.3958], ["Ga", 0.8333, 0.6667, 0.3958], ["Ga", 0.8333, 0.1667, 0.3958], ["N", 0.1667, 0.6667, 0.3814], ["N", 0.3333, 1.0, 0.3814], ["N", 0.1667, 0.1667, 0.3814], ["N", 0.3333, 0.5, 0.3814], ["N", 0.5, 0.8333, 0.3814], ["N", 0.5, 0.3333, 0.3814], ["N", 0.6667, 0.6667, 0.3814], ["N", 0.8333, 1.0, 0.3814], ["N", 0.6667, 0.1667, 0.3814], ["N", 0.8333, 0.5, 0.3814], ["N", 0.0, 0.8333, 0.3814], ["N", 1.0, 0.3333, 0.3814], ["H", 0.3333, 1.0, 0.3586], ["H", 0.1667, 0.1667, 0.3586], ["H", 0.3333, 0.5, 0.3586], ["H", 0.5, 0.8333, 0.3586], ["H", 0.6667, 0.6667, 0.3586], ["H", 0.6667, 0.1667, 0.3586], ["H", 0.8333, 0.5, 0.3586], ["H", 0.0, 0.8333, 0.3586], ["H", 1.0, 0.3333, 0.3586], ["Ga", 0.0047, 0.5034, 0.0005], ["Ga", 0.1705, 0.836, 0.9989], ["Ga", 0.0048, 0.0065, 0.9996], ["Ga", 0.1695, 0.3388, 0.0014], ["Ga", 0.337, 0.6705, 0.9996], ["Ga", 0.3345, 0.1703, 0.0004], ["Ga", 0.5028, 0.5063, 0.9972], ["Ga", 0.6713, 0.84, 0.9986], ["Ga", 0.5057, 0.001, 0.0016], ["Ga", 0.6695, 0.3367, 0.0077], ["Ga", 0.84, 0.6755, 0.9977], ["Ga", 0.8396, 0.1724, 0.9999], ["N", 0.1698, 0.6697, 0.0143], ["N", 0.3374, 0.0039, 0.0141], ["N", 0.1697, 0.1714, 0.0148], ["N", 0.3381, 0.5036, 0.0144], ["N", 0.505, 0.8351, 0.0151], ["N", 0.503, 0.3396, 0.0138], ["N", 0.671, 0.6707, 0.0125], ["N", 0.8359, 0.0048, 0.0142], ["N", 0.6725, 0.1714, 0.0153], ["N", 0.8369, 0.5066, 0.0136], ["N", 0.005, 0.8382, 0.014], ["N", 0.0023, 0.3376, 0.0154], ["Ga", 0.168, 0.6677, 0.0579], ["Ga", 0.3332, 0.9999, 0.0578], ["Ga", 0.1663, 0.1668, 0.0582], ["Ga", 0.3344, 0.5009, 0.0578], ["Ga", 0.5008, 0.8327, 0.0582], ["Ga", 0.4984, 0.3345, 0.0586], ["Ga", 0.6672, 0.6672, 0.0569], ["Ga", 0.8334, 0.0, 0.0578], ["Ga", 0.6676, 0.1656, 0.0593], ["Ga", 0.836, 0.5033, 0.0586], ["Ga", 0.001, 0.8342, 0.0575], ["Ga", 0.0003, 0.3336, 0.0585], ["N", 0.0, 0.5, 0.0725], ["N", 0.1667, 0.8333, 0.0725], ["N", 0.0, 0.0, 0.0725], ["N", 0.1667, 0.3333, 0.0725], ["N", 0.3333, 0.6667, 0.0725], ["N", 0.3333, 0.1667, 0.0725], ["N", 0.5, 0.5, 0.0725], ["N", 0.6667, 0.8333, 0.0725], ["N", 0.5, 0.0, 0.0725], ["N", 0.6667, 0.3333, 0.0725], ["N", 0.8333, 0.6667, 0.0725], ["N", 0.8333, 0.1667, 0.0725], ["Ga", 0.0, 0.5, 0.1163], ["Ga", 0.1667, 0.8333, 0.1163], ["Ga", 0.0, 0.0, 0.1163], ["Ga", 0.1667, 0.3333, 0.1163], ["Ga", 0.3333, 0.6667, 0.1163], ["Ga", 0.3333, 0.1667, 0.1163], ["Ga", 0.5, 0.5, 0.1163], ["Ga", 0.6667, 0.8333, 0.1163], ["Ga", 0.5, 0.0, 0.1163], ["Ga", 0.6667, 0.3333, 0.1163], ["Ga", 0.8333, 0.6667, 0.1163], ["Ga", 0.8333, 0.1667, 0.1163], ["N", 0.1667, 0.6667, 0.1307], ["N", 0.3333, 1.0, 0.1307], ["N", 0.1667, 0.1667, 0.1307], ["N", 0.3333, 0.5, 0.1307], ["N", 0.5, 0.8333, 0.1307], ["N", 0.5, 0.3333, 0.1307], ["N", 0.6667, 0.6667, 0.1307], ["N", 0.8333, 1.0, 0.1307], ["N", 0.6667, 0.1667, 0.1307], ["N", 0.8333, 0.5, 0.1307], ["N", 0.0, 0.8333, 0.1307], ["N", 1.0, 0.3333, 0.1307], ["Ga", 0.1667, 0.6667, 0.1745], ["Ga", 0.3333, 1.0, 0.1745], ["Ga", 0.1667, 0.1667, 0.1745], ["Ga", 0.3333, 0.5, 0.1745], ["Ga", 0.5, 0.8333, 0.1745], ["Ga", 0.5, 0.3333, 0.1745], ["Ga", 0.6667, 0.6667, 0.1745], ["Ga", 0.8333, 1.0, 0.1745], ["Ga", 0.6667, 0.1667, 0.1745], ["Ga", 0.8333, 0.5, 0.1745], ["Ga", 0.0, 0.8333, 0.1745], ["Ga", 1.0, 0.3333, 0.1745], ["N", 0.0, 0.5, 0.1889], ["N", 0.1667, 0.8333, 0.1889], ["N", 0.0, 0.0, 0.1889], ["N", 0.1667, 0.3333, 0.1889], ["N", 0.3333, 0.6667, 0.1889], ["N", 0.3333, 0.1667, 0.1889], ["N", 0.5, 0.5, 0.1889], ["N", 0.6667, 0.8333, 0.1889], ["N", 0.5, 0.0, 0.1889], ["N", 0.6667, 0.3333, 0.1889], ["N", 0.8333, 0.6667, 0.1889], ["N", 0.8333, 0.1667, 0.1889], ["Ga", 0.0, 0.5, 0.2327], ["Ga", 0.1667, 0.8333, 0.2327], ["Ga", 0.0, 0.0, 0.2327], ["Ga", 0.1667, 0.3333, 0.2327], ["Ga", 0.3333, 0.6667, 0.2327], ["Ga", 0.3333, 0.1667, 0.2327], ["Ga", 0.5, 0.5, 0.2327], ["Ga", 0.6667, 0.8333, 0.2327], ["Ga", 0.5, 0.0, 0.2327], ["Ga", 0.6667, 0.3333, 0.2327], ["Ga", 0.8333, 0.6667, 0.2327], ["Ga", 0.8333, 0.1667, 0.2327], ["N", 0.1667, 0.6667, 0.247], ["N", 0.3333, 1.0, 0.247], ["N", 0.1667, 0.1667, 0.247], ["N", 0.3333, 0.5, 0.247], ["N", 0.5, 0.8333, 0.247], ["N", 0.5, 0.3333, 0.247], ["N", 0.6667, 0.6667, 0.247], ["N", 0.8333, 1.0, 0.247], ["N", 0.6667, 0.1667, 0.247], ["N", 0.8333, 0.5, 0.247], ["N", 0.0, 0.8333, 0.247], ["N", 1.0, 0.3333, 0.247], ["H", 0.3333, 1.0, 0.2699], ["H", 0.1667, 0.1667, 0.2699], ["H", 0.3333, 0.5, 0.2699], ["H", 0.5, 0.8333, 0.2699], ["H", 0.6667, 0.6667, 0.2699], ["H", 0.6667, 0.1667, 0.2699], ["H", 0.8333, 0.5, 0.2699], ["H", 0.0, 0.8333, 0.2699], ["H", 1.0, 0.3333, 0.2699], ["O", 0.994, 0.0068, 0.959], ["O", 0.9882, 0.3285, 0.7749], ["Y", 0.7254, 0.813, 0.8616], ["O", 0.2661, 0.6316, 0.8464], ["O", 0.2975, 0.3194, 0.7245], ["O", 0.3201, 0.1162, 0.8402], ["Zr", 0.6286, 0.7803, 0.7457], ["O", 0.3046, 0.4068, 0.8385], ["Zr", 0.0089, 0.3461, 0.9343], ["O", 0.5957, 0.3562, 0.7264], ["O", 0.999, 0.1662, 0.7231], ["O", 0.6739, 0.3376, 0.8612], ["O", 0.8338, 0.847, 0.7261], ["Zr", 0.9944, 0.3494, 0.6943], ["O", 0.7231, 0.9299, 0.7793], ["O", 0.6672, 0.5959, 0.8465], ["O", 0.5026, 0.0044, 0.6702], ["O", 0.4312, 0.2492, 0.7853], ["O", 0.0807, 0.5162, 0.9005], ["O", 0.4387, 0.2988, 0.8955], ["O", 0.5752, 0.5803, 0.7243], ["O", 0.7922, 0.0328, 0.8413], ["O", 0.8478, 0.193, 0.9588], ["Zr", 0.2619, 0.2313, 0.8161], ["Y", 0.023, 0.9288, 0.7653], ["O", 0.9885, 0.7228, 0.7854], ["O", 0.6402, 0.1326, 0.785], ["O", 0.2938, 0.9683, 0.8902], ["O", 0.3759, 0.5288, 0.9019], ["O", 0.1508, 0.4641, 0.7243], ["Zr", 0.6205, 0.9756, 0.8155], ["O", 0.8652, 0.6954, 0.9563], ["O", 0.1746, 0.8131, 0.8444], ["Y", 0.3628, 0.0193, 0.9378], ["O", 0.4082, 0.881, 0.7951], ["O", 0.5279, 0.0107, 0.9615], ["O", 0.5177, 0.8398, 0.9036], ["Zr", 0.6501, 0.496, 0.692], ["O", 0.1655, 0.8252, 0.6715], ["Y", 0.6831, 0.0477, 0.9259], ["Zr", 0.0013, 0.7959, 0.6965], ["O", 0.1236, 0.9786, 0.7214], ["O", 0.6827, 0.8379, 0.6685], ["O", 0.4936, 0.5066, 0.9555], ["Zr", 0.5387, 0.4424, 0.7629], ["O", 0.1179, 0.2831, 0.9019], ["Zr", 0.8681, 0.86, 0.932], ["Zr", 0.8245, 0.6247, 0.8188], ["Zr", 0.119, 0.9421, 0.8634], ["O", 0.0145, 0.3436, 0.8515], ["Zr", 0.822, 0.9851, 0.6929], ["O", 0.6598, 0.342, 0.6684], ["O", 0.1578, 0.3206, 0.6712], ["O", 0.9947, 0.4854, 0.6678], ["Y", 0.357, 0.8414, 0.699], ["O", 0.6834, 0.8457, 0.9562], ["O", 0.6839, 0.7038, 0.906], ["O", 0.9221, 0.8259, 0.8382], ["O", 0.8255, 0.6586, 0.6708], ["Y", 0.6364, 0.4963, 0.8901], ["O", 0.1067, 0.143, 0.7833], ["O", 0.3378, 0.1796, 0.9594], ["O", 0.8534, 0.2436, 0.8992], ["O", 0.224, 0.9574, 0.781], ["O", 0.6872, 0.9968, 0.7217], ["Zr", 0.1881, 0.7752, 0.8017], ["O", 0.9983, 0.4973, 0.9591], ["Y", 0.3633, 0.5335, 0.7007], ["O", 0.0012, 0.9953, 0.6705], ["O", 0.8391, 0.1649, 0.6704], ["Y", 0.3799, 0.8345, 0.8683], ["Y", 0.6234, 0.1808, 0.7021], ["O", 0.3617, 0.6792, 0.9595], ["Zr", 0.4357, 0.0693, 0.7737], ["O", 0.5669, 0.6395, 0.7796], ["Y", 0.8118, 0.1407, 0.7581], ["Zr", 0.2131, 0.4651, 0.8722], ["Zr", 0.4863, 0.1694, 0.8712], ["Y", 0.3733, 0.6035, 0.807], ["O", 0.0104, 0.8524, 0.9021], ["O", 0.9913, 0.6628, 0.725], ["O", 0.3229, 0.1646, 0.6692], ["Zr", 0.8821, 0.4159, 0.8706], ["O", 0.9257, 0.535, 0.8326], ["O", 0.4427, 0.7323, 0.7281], ["O", 0.325, 0.4105, 0.7811], ["O", 0.1586, 0.345, 0.9603], ["O", 0.3346, 0.6701, 0.6697], ["Y", 0.9593, 0.5109, 0.7613], ["Zr", 0.1856, 0.1598, 0.6962], ["O", 0.4413, 0.0353, 0.7309], ["O", 0.8368, 0.3136, 0.7246], ["Zr", 0.5003, 0.6854, 0.9319], ["O", 0.5265, 0.03, 0.8475], ["O", 0.5532, 0.1249, 0.9084], ["Zr", 0.9513, 0.1534, 0.87], ["O", 0.1775, 0.6093, 0.7827], ["O", 0.7265, 0.5012, 0.781], ["O", 0.0944, 0.1124, 0.8503], ["O", 0.4971, 0.4905, 0.6679], ["Y", 0.0241, 0.6683, 0.9288], ["O", 0.8413, 0.9861, 0.8994], ["Zr", 0.1483, 0.3204, 0.7561], ["O", 0.5402, 0.7853, 0.8353], ["O", 0.1839, 0.8333, 0.9579], ["O", 0.8464, 0.5344, 0.8991], ["Y", 0.3132, 0.3279, 0.9306]]}, "structure_after_r2scan": {"lattice_angstrom": [[9.567, 5.524, 0.0], [-9.567, 5.524, 0.0], [0.0, 0.0, 44.645]], "sites_fractional": [["Ga", 0.9993, 0.5008, 0.6276], ["Ga", 0.1684, 0.8328, 0.6286], ["Ga", 0.9992, 0.9995, 0.6278], ["Ga", 0.165, 0.332, 0.6288], ["Ga", 0.3316, 0.6671, 0.6286], ["Ga", 0.3339, 0.1655, 0.6284], ["Ga", 0.496, 0.4968, 0.6266], ["Ga", 0.6636, 0.8305, 0.628], ["Ga", 0.5008, 0.0003, 0.629], ["Ga", 0.6657, 0.334, 0.6274], ["Ga", 0.8303, 0.6646, 0.6281], ["Ga", 0.8325, 0.1662, 0.6278], ["N", 0.1658, 0.6669, 0.6137], ["N", 0.3333, 0.999, 0.6142], ["N", 0.1658, 0.1661, 0.6142], ["N", 0.3301, 0.4989, 0.6142], ["N", 0.4992, 0.8334, 0.614], ["N", 0.4981, 0.3313, 0.6132], ["N", 0.6649, 0.6645, 0.6137], ["N", 0.8327, 0.9993, 0.6139], ["N", 0.6669, 0.1673, 0.6142], ["N", 0.8324, 0.5007, 0.6136], ["N", 0.9991, 0.8318, 0.6149], ["N", 0.9995, 0.3323, 0.6139], ["Ga", 0.1668, 0.6669, 0.5703], ["Ga", 0.3335, 0.9999, 0.5706], ["Ga", 0.1668, 0.167, 0.5705], ["Ga", 0.3324, 0.4999, 0.5704], ["Ga", 0.4998, 0.8335, 0.5705], ["Ga", 0.4996, 0.3328, 0.57], ["Ga", 0.6667, 0.6666, 0.5702], ["Ga", 0.8333, 0.0001, 0.5703], ["Ga", 0.6665, 0.1665, 0.5704], ["Ga", 0.8333, 0.5002, 0.5702], ["Ga", 0.0001, 0.833, 0.5706], ["Ga", 0.0002, 0.3331, 0.5704], ["N", 0.0, 0.5, 0.5559], ["N", 0.1667, 0.8333, 0.5559], ["N", 0.0, 0.0, 0.5559], ["N", 0.1667, 0.3333, 0.5559], ["N", 0.3333, 0.6667, 0.5559], ["N", 0.3333, 0.1667, 0.5559], ["N", 0.5, 0.5, 0.5559], ["N", 0.6667, 0.8333, 0.5559], ["N", 0.5, 0.0, 0.5559], ["N", 0.6667, 0.3333, 0.5559], ["N", 0.8333, 0.6667, 0.5559], ["N", 0.8333, 0.1667, 0.5559], ["Ga", 0.0, 0.5, 0.5121], ["Ga", 0.1667, 0.8333, 0.5121], ["Ga", 0.0, 0.0, 0.5121], ["Ga", 0.1667, 0.3333, 0.5121], ["Ga", 0.3333, 0.6667, 0.5121], ["Ga", 0.3333, 0.1667, 0.5121], ["Ga", 0.5, 0.5, 0.5121], ["Ga", 0.6667, 0.8333, 0.5121], ["Ga", 0.5, 0.0, 0.5121], ["Ga", 0.6667, 0.3333, 0.5121], ["Ga", 0.8333, 0.6667, 0.5121], ["Ga", 0.8333, 0.1667, 0.5121], ["N", 0.1667, 0.6667, 0.4978], ["N", 0.3333, 1.0, 0.4978], ["N", 0.1667, 0.1667, 0.4978], ["N", 0.3333, 0.5, 0.4978], ["N", 0.5, 0.8333, 0.4978], ["N", 0.5, 0.3333, 0.4978], ["N", 0.6667, 0.6667, 0.4978], ["N", 0.8333, 1.0, 0.4978], ["N", 0.6667, 0.1667, 0.4978], ["N", 0.8333, 0.5, 0.4978], ["N", 0.0, 0.8333, 0.4978], ["N", 1.0, 0.3333, 0.4978], ["Ga", 0.1667, 0.6667, 0.4539], ["Ga", 0.3333, 1.0, 0.4539], ["Ga", 0.1667, 0.1667, 0.4539], ["Ga", 0.3333, 0.5, 0.4539], ["Ga", 0.5, 0.8333, 0.4539], ["Ga", 0.5, 0.3333, 0.4539], ["Ga", 0.6667, 0.6667, 0.4539], ["Ga", 0.8333, 1.0, 0.4539], ["Ga", 0.6667, 0.1667, 0.4539], ["Ga", 0.8333, 0.5, 0.4539], ["Ga", 0.0, 0.8333, 0.4539], ["Ga", 1.0, 0.3333, 0.4539], ["N", 0.0, 0.5, 0.4396], ["N", 0.1667, 0.8333, 0.4396], ["N", 0.0, 0.0, 0.4396], ["N", 0.1667, 0.3333, 0.4396], ["N", 0.3333, 0.6667, 0.4396], ["N", 0.3333, 0.1667, 0.4396], ["N", 0.5, 0.5, 0.4396], ["N", 0.6667, 0.8333, 0.4396], ["N", 0.5, 0.0, 0.4396], ["N", 0.6667, 0.3333, 0.4396], ["N", 0.8333, 0.6667, 0.4396], ["N", 0.8333, 0.1667, 0.4396], ["Ga", 0.0, 0.5, 0.3958], ["Ga", 0.1667, 0.8333, 0.3958], ["Ga", 0.0, 0.0, 0.3958], ["Ga", 0.1667, 0.3333, 0.3958], ["Ga", 0.3333, 0.6667, 0.3958], ["Ga", 0.3333, 0.1667, 0.3958], ["Ga", 0.5, 0.5, 0.3958], ["Ga", 0.6667, 0.8333, 0.3958], ["Ga", 0.5, 0.0, 0.3958], ["Ga", 0.6667, 0.3333, 0.3958], ["Ga", 0.8333, 0.6667, 0.3958], ["Ga", 0.8333, 0.1667, 0.3958], ["N", 0.1667, 0.6667, 0.3814], ["N", 0.3333, 1.0, 0.3814], ["N", 0.1667, 0.1667, 0.3814], ["N", 0.3333, 0.5, 0.3814], ["N", 0.5, 0.8333, 0.3814], ["N", 0.5, 0.3333, 0.3814], ["N", 0.6667, 0.6667, 0.3814], ["N", 0.8333, 1.0, 0.3814], ["N", 0.6667, 0.1667, 0.3814], ["N", 0.8333, 0.5, 0.3814], ["N", 0.0, 0.8333, 0.3814], ["N", 1.0, 0.3333, 0.3814], ["H", 0.3333, 1.0, 0.3586], ["H", 0.1667, 0.1667, 0.3586], ["H", 0.3333, 0.5, 0.3586], ["H", 0.5, 0.8333, 0.3586], ["H", 0.6667, 0.6667, 0.3586], ["H", 0.6667, 0.1667, 0.3586], ["H", 0.8333, 0.5, 0.3586], ["H", 0.0, 0.8333, 0.3586], ["H", 1.0, 0.3333, 0.3586], ["Ga", 0.0017, 0.4988, 0.0007], ["Ga", 0.1677, 0.8319, 0.9986], ["Ga", 0.0021, 0.0022, 0.9995], ["Ga", 0.1663, 0.3353, 0.0018], ["Ga", 0.3352, 0.6679, 0.9988], ["Ga", 0.3308, 0.1655, 0.0013], ["Ga", 0.4994, 0.5009, 0.9979], ["Ga", 0.6684, 0.8356, 0.9987], ["Ga", 0.5029, 0.9992, 0.0009], ["Ga", 0.6677, 0.3338, 0.0076], ["Ga", 0.8379, 0.6714, 0.9985], ["Ga", 0.836, 0.1674, 0.0004], ["N", 0.168, 0.666, 0.014], ["N", 0.3344, 0.9994, 0.0143], ["N", 0.1663, 0.168, 0.0151], ["N", 0.3356, 0.5013, 0.0144], ["N", 0.5028, 0.8332, 0.0146], ["N", 0.5005, 0.3353, 0.0142], ["N", 0.6681, 0.6668, 0.0128], ["N", 0.8334, 0.0002, 0.0143], ["N", 0.6697, 0.1682, 0.0153], ["N", 0.835, 0.503, 0.0141], ["N", 0.0035, 0.8351, 0.0143], ["N", 0.9991, 0.3333, 0.0156], ["Ga", 0.1678, 0.6673, 0.0576], ["Ga", 0.3328, 0.9991, 0.0578], ["Ga", 0.1656, 0.1664, 0.0583], ["Ga", 0.3339, 0.5008, 0.0578], ["Ga", 0.5005, 0.8326, 0.0579], ["Ga", 0.4982, 0.3341, 0.0587], ["Ga", 0.6668, 0.6669, 0.057], ["Ga", 0.8332, 0.9994, 0.0578], ["Ga", 0.6671, 0.165, 0.0591], ["Ga", 0.8356, 0.5028, 0.0586], ["Ga", 0.0011, 0.834, 0.0576], ["Ga", 0.9999, 0.3332, 0.0586], ["N", 0.0, 0.5, 0.0725], ["N", 0.1667, 0.8333, 0.0725], ["N", 0.0, 0.0, 0.0725], ["N", 0.1667, 0.3333, 0.0725], ["N", 0.3333, 0.6667, 0.0725], ["N", 0.3333, 0.1667, 0.0725], ["N", 0.5, 0.5, 0.0725], ["N", 0.6667, 0.8333, 0.0725], ["N", 0.5, 0.0, 0.0725], ["N", 0.6667, 0.3333, 0.0725], ["N", 0.8333, 0.6667, 0.0725], ["N", 0.8333, 0.1667, 0.0725], ["Ga", 0.0, 0.5, 0.1163], ["Ga", 0.1667, 0.8333, 0.1163], ["Ga", 0.0, 0.0, 0.1163], ["Ga", 0.1667, 0.3333, 0.1163], ["Ga", 0.3333, 0.6667, 0.1163], ["Ga", 0.3333, 0.1667, 0.1163], ["Ga", 0.5, 0.5, 0.1163], ["Ga", 0.6667, 0.8333, 0.1163], ["Ga", 0.5, 0.0, 0.1163], ["Ga", 0.6667, 0.3333, 0.1163], ["Ga", 0.8333, 0.6667, 0.1163], ["Ga", 0.8333, 0.1667, 0.1163], ["N", 0.1667, 0.6667, 0.1307], ["N", 0.3333, 1.0, 0.1307], ["N", 0.1667, 0.1667, 0.1307], ["N", 0.3333, 0.5, 0.1307], ["N", 0.5, 0.8333, 0.1307], ["N", 0.5, 0.3333, 0.1307], ["N", 0.6667, 0.6667, 0.1307], ["N", 0.8333, 1.0, 0.1307], ["N", 0.6667, 0.1667, 0.1307], ["N", 0.8333, 0.5, 0.1307], ["N", 0.0, 0.8333, 0.1307], ["N", 1.0, 0.3333, 0.1307], ["Ga", 0.1667, 0.6667, 0.1745], ["Ga", 0.3333, 1.0, 0.1745], ["Ga", 0.1667, 0.1667, 0.1745], ["Ga", 0.3333, 0.5, 0.1745], ["Ga", 0.5, 0.8333, 0.1745], ["Ga", 0.5, 0.3333, 0.1745], ["Ga", 0.6667, 0.6667, 0.1745], ["Ga", 0.8333, 1.0, 0.1745], ["Ga", 0.6667, 0.1667, 0.1745], ["Ga", 0.8333, 0.5, 0.1745], ["Ga", 0.0, 0.8333, 0.1745], ["Ga", 1.0, 0.3333, 0.1745], ["N", 0.0, 0.5, 0.1889], ["N", 0.1667, 0.8333, 0.1889], ["N", 0.0, 0.0, 0.1889], ["N", 0.1667, 0.3333, 0.1889], ["N", 0.3333, 0.6667, 0.1889], ["N", 0.3333, 0.1667, 0.1889], ["N", 0.5, 0.5, 0.1889], ["N", 0.6667, 0.8333, 0.1889], ["N", 0.5, 0.0, 0.1889], ["N", 0.6667, 0.3333, 0.1889], ["N", 0.8333, 0.6667, 0.1889], ["N", 0.8333, 0.1667, 0.1889], ["Ga", 0.0, 0.5, 0.2327], ["Ga", 0.1667, 0.8333, 0.2327], ["Ga", 0.0, 0.0, 0.2327], ["Ga", 0.1667, 0.3333, 0.2327], ["Ga", 0.3333, 0.6667, 0.2327], ["Ga", 0.3333, 0.1667, 0.2327], ["Ga", 0.5, 0.5, 0.2327], ["Ga", 0.6667, 0.8333, 0.2327], ["Ga", 0.5, 0.0, 0.2327], ["Ga", 0.6667, 0.3333, 0.2327], ["Ga", 0.8333, 0.6667, 0.2327], ["Ga", 0.8333, 0.1667, 0.2327], ["N", 0.1667, 0.6667, 0.247], ["N", 0.3333, 1.0, 0.247], ["N", 0.1667, 0.1667, 0.247], ["N", 0.3333, 0.5, 0.247], ["N", 0.5, 0.8333, 0.247], ["N", 0.5, 0.3333, 0.247], ["N", 0.6667, 0.6667, 0.247], ["N", 0.8333, 1.0, 0.247], ["N", 0.6667, 0.1667, 0.247], ["N", 0.8333, 0.5, 0.247], ["N", 0.0, 0.8333, 0.247], ["N", 1.0, 0.3333, 0.247], ["H", 0.3333, 1.0, 0.2699], ["H", 0.1667, 0.1667, 0.2699], ["H", 0.3333, 0.5, 0.2699], ["H", 0.5, 0.8333, 0.2699], ["H", 0.6667, 0.6667, 0.2699], ["H", 0.6667, 0.1667, 0.2699], ["H", 0.8333, 0.5, 0.2699], ["H", 0.0, 0.8333, 0.2699], ["H", 1.0, 0.3333, 0.2699], ["O", 0.9895, 0.9955, 0.9591], ["O", 0.9851, 0.3226, 0.7753], ["Y", 0.6977, 0.7933, 0.8645], ["O", 0.2612, 0.6237, 0.8499], ["O", 0.2941, 0.3211, 0.7244], ["O", 0.3079, 0.1084, 0.8401], ["Zr", 0.6176, 0.7773, 0.7454], ["O", 0.2875, 0.3902, 0.8392], ["Zr", 0.9969, 0.3306, 0.9349], ["O", 0.5908, 0.3583, 0.7263], ["O", 0.9952, 0.1657, 0.7213], ["O", 0.658, 0.3159, 0.8637], ["O", 0.8283, 0.8466, 0.7262], ["Zr", 0.9895, 0.3452, 0.6938], ["O", 0.7148, 0.9257, 0.779], ["O", 0.6537, 0.5804, 0.849], ["O", 0.5025, 0.0085, 0.67], ["O", 0.4183, 0.2403, 0.785], ["O", 0.0685, 0.4999, 0.9015], ["O", 0.4327, 0.2672, 0.901], ["O", 0.5684, 0.5816, 0.7239], ["O", 0.7712, 0.018, 0.8433], ["O", 0.8379, 0.178, 0.9593], ["Zr", 0.2457, 0.2173, 0.8155], ["Y", 0.0131, 0.9102, 0.764], ["O", 0.9814, 0.7068, 0.7867], ["O", 0.6332, 0.1275, 0.7852], ["O", 0.2693, 0.9539, 0.8902], ["O", 0.3684, 0.5065, 0.9025], ["O", 0.1393, 0.4622, 0.7254], ["Zr", 0.607, 0.961, 0.8148], ["O", 0.8615, 0.6847, 0.9576], ["O", 0.1649, 0.8038, 0.8441], ["Y", 0.3515, 0.0141, 0.9367], ["O", 0.4011, 0.8733, 0.7921], ["O", 0.5221, 0.0149, 0.9608], ["O", 0.529, 0.8133, 0.9], ["Zr", 0.646, 0.4987, 0.6924], ["O", 0.1657, 0.8277, 0.6706], ["Y", 0.6733, 0.0263, 0.9263], ["Zr", 0.0032, 0.8018, 0.6951], ["O", 0.121, 0.9822, 0.7207], ["O", 0.6804, 0.8382, 0.6685], ["O", 0.484, 0.4918, 0.9565], ["Zr", 0.5204, 0.437, 0.7627], ["O", 0.1051, 0.2668, 0.9029], ["Zr", 0.8617, 0.8455, 0.9324], ["Zr", 0.8108, 0.6123, 0.8204], ["Zr", 0.0986, 0.9244, 0.8633], ["O", 0.0023, 0.3293, 0.8528], ["Zr", 0.818, 0.9838, 0.6936], ["O", 0.6577, 0.3455, 0.6685], ["O", 0.1574, 0.3238, 0.6711], ["O", 0.9929, 0.4853, 0.668], ["Y", 0.3558, 0.846, 0.6986], ["O", 0.6756, 0.8352, 0.9565], ["O", 0.6785, 0.6824, 0.9088], ["O", 0.9051, 0.8113, 0.8395], ["O", 0.8247, 0.6593, 0.6709], ["Y", 0.6238, 0.4745, 0.892], ["O", 0.0917, 0.1278, 0.7818], ["O", 0.3272, 0.1689, 0.9607], ["O", 0.8385, 0.2245, 0.9004], ["O", 0.2154, 0.9509, 0.7809], ["O", 0.6836, 0.9989, 0.7215], ["Zr", 0.185, 0.7729, 0.802], ["O", 0.9888, 0.4843, 0.9597], ["Y", 0.3565, 0.5349, 0.7004], ["O", 0.9988, 0.9952, 0.6703], ["O", 0.8371, 0.1636, 0.67], ["Y", 0.377, 0.8311, 0.8712], ["Y", 0.6194, 0.1839, 0.7024], ["O", 0.3603, 0.6756, 0.9586], ["Zr", 0.4297, 0.0649, 0.7737], ["O", 0.5405, 0.6337, 0.7783], ["Y", 0.8033, 0.1383, 0.7589], ["Zr", 0.2012, 0.4509, 0.8732], ["Zr", 0.4676, 0.1486, 0.8701], ["Y", 0.3577, 0.59, 0.8085], ["O", 0.9944, 0.8294, 0.9024], ["O", 0.003, 0.683, 0.7261], ["O", 0.3209, 0.1642, 0.6691], ["Zr", 0.8684, 0.3989, 0.8721], ["O", 0.9054, 0.5186, 0.8356], ["O", 0.4356, 0.7337, 0.7268], ["O", 0.3097, 0.3969, 0.782], ["O", 0.1507, 0.337, 0.9609], ["O", 0.3309, 0.6721, 0.6693], ["Y", 0.9818, 0.5136, 0.7582], ["Zr", 0.1837, 0.1612, 0.6958], ["O", 0.4378, 0.0366, 0.7306], ["O", 0.8357, 0.314, 0.7246], ["Zr", 0.4957, 0.6654, 0.932], ["O", 0.4983, 0.0118, 0.8436], ["O", 0.5205, 0.0561, 0.9025], ["Zr", 0.9366, 0.1367, 0.8702], ["O", 0.1766, 0.6029, 0.7843], ["O", 0.6983, 0.5022, 0.7834], ["O", 0.0781, 0.0973, 0.8498], ["O", 0.4923, 0.4913, 0.6681], ["Y", 0.0161, 0.6547, 0.929], ["O", 0.8338, 0.9702, 0.9002], ["Zr", 0.139, 0.3075, 0.7558], ["O", 0.5267, 0.7727, 0.8345], ["O", 0.1791, 0.8262, 0.9576], ["O", 0.8299, 0.5094, 0.9024], ["Y", 0.2987, 0.3106, 0.9314]]}, "definitions": "The barrier for holes is the channel's valence edge less the insulator's, and that for electrons is the insulator's conduction edge less the channel's. By our own rule, the glass's valence edge passes over one filled level for every 20 anions, which in oxides usually puts it 0.2 to 0.7 eV under the highest, and with nitrogen can put it further. Its conduction edge passes over up to as many empty levels that are spread over fewer than ten atoms.", "notes_on_the_results": {"known_limit": "Against 12 measured cases on GaN and SiC, ten of this method's conduction edges were within about 0.8 eV, as often high as low. MgO's was about 3 eV too low, and that of an oxide of Al and Ti 1.5 eV too high. So a change in the barrier for electrons between insulators was no better than predicting none. "}, "run_times": ["r²SCAN and HSE06 on the channel's crystal (4 atoms): 11 s on 16 vCPUs (Intel Xeon).", "melt, quench and vibrations of the glass with PET-MAD, 6 runs (98 atoms): 1,517 to 1,562 s each on 4 vCPUs (AMD EPYC).", "r²SCAN relaxation of the glass in the DFT code, 6 runs (98 atoms): 111 to 409 s each on 16 vCPUs (AMD EPYC).", "levels of the glass in the DFT code, once with HSE06 and twice with dielectric-dependent PBE0, 6 runs (98 atoms): 197 to 481 s each on 16 vCPUs (AMD EPYC, Intel Xeon).", "melt and quench of the insulator on the channel with PET-MAD, 10 runs (275 atoms): 709 to 1,829 s each on 16 vCPUs (AMD EPYC, Intel Xeon).", "r²SCAN relaxation of the stack in the DFT code, 10 runs (365 atoms): 313 to 678 s each on 16 vCPUs (AMD EPYC, Intel Xeon)."]}